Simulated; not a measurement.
{"formula": "Sr2GaSbO6", "space_group": "I4/m", "property": "effective masses", "method": {"name": "r²SCAN without spin–orbit coupling or phonons, as the bare bands' conductivity masses, averaged over each edge's carriers at 300 K", "program": "The DFT code and BoltzTraP2 26.3.1", "known_error": "In our tests against HSE06 with spin–orbit coupling, r²SCAN's mean masses were 8% off for the electrons of 12 semiconductors and 13% off for the holes of nine, which were mostly too light."}, "notes": ["A carrier's mass is the harmonic mean over directions.", "The distance to the next band is the least at one k-point, among the states within 0.1 eV of the edge.", "The remaining notes are on the crystal's structure and ground state.", "The gap in r²SCAN is typically 20 to 30% too narrow, by our tests."], "structure": {"cell": {"a": 5.535, "c": 7.961}, "sites": [["Sr", "4d", 0, 0.5, 0.25], ["Ga", "2a", 0, 0, 0], ["Sb", "2b", 0, 0, 0.5], ["O", "4e", 0, 0, 0.2513], ["O", "8h", 0.2152, 0.2846, 0]], "relaxed_in": "r²SCAN", "starting_structure": "a calculated one from the Materials Project"}, "values": {"electron_mass_mₑ": 0.3, "electron_masses_by_direction_mₑ": {"in the ab plane": 0.32, "along c": 0.28}, "electron_density_of_states_mass_mₑ": 0.3, "effective_density_of_conduction_states_at_300_K_per_cm3": 4.1e+18, "conduction_bottom_at": "Γ", "distance_to_the_next_conduction_band_eV": 3.89, "hole_mass_mₑ": 1.7, "hole_masses_by_direction_mₑ": {"in the ab plane": 2.6, "along c": 1.1}, "hole_density_of_states_mass_mₑ": 6.8, "effective_density_of_valence_states_at_300_K_per_cm3": 4.5e+20, "valence_top_at": "Γ", "distance_to_the_next_valence_band_eV": 0.0}, "ground_state": {"method": "r²SCAN", "program": "dft", "energy_above_hull_meV_per_atom": 0, "magnetic_order": "none"}, "notes_on_the_results": {"notes": ["Two bands meet at the valence top."]}, "run_times": {"this_property": ["r²SCAN single point with band energies, 3 runs (10 atoms, 4×4×4 k-mesh): from 3 s (bands at 1 k-point) to 14 s (bands at 67 k-points) on 4 vCPUs (AMD EPYC), summing to 23 s.", "r²SCAN single point with band energies, 4 runs (10 atoms, 4×4×4 k-mesh): from 4 s (bands at 288 k-points) to 8 s (bands at 320 k-points) on 16 vCPUs, summing to 21 s.", "BoltzTraP2, band interpolation and Boltzmann transport (10 atoms, 4 bands, 653 irreducible k-points): 34 s on 4 vCPUs (Intel Xeon).", "Together these used 9.4 vCPU-minutes."]}}